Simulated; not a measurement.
{"formula": "TiMnSi", "space_group": "P-62m", "property": "magnetocrystalline anisotropy and orbital moments", "method": {"name": "r²SCAN with spin–orbit coupling, in the projected form, by second variation, summed by tetrahedra, without the spins' canting", "program": "dft", "known_error": "On 20 ferromagnetic metals in our tests, given their measured structures and orders, it had the measured easy direction for 16 and the anisotropy constant within a factor of two for 10, but another order can reverse its sign. r²SCAN has no unique form for spins that can tilt. On 60 random magnets with small cells, in the DFT code but with smearing, older PAW data and coarser k-meshes, the spin–orbit part in its multicollinear form, which we trust less, differed from the projected form's by a median of 21%, and had the other sign for 6."}, "notes": ["These values belong to the calculated collinear order, which may well not be the real one, and another order would have others.", "The anisotropy field is 2K/M, the magnetic hardness is √(K/μ₀M²), and the bound on the energy product is for a coercivity as large as that field.", "The anisotropy is for 0 K, and includes the dipolar energy. We haven't tested the orbital moments against measurements.", "An element's sites are numbered as they come in the structure.", "The remaining notes are on the crystal's structure and ground state.", "r²SCAN can give a metal moments that are too large, or that the real one lacks, and can choose the wrong order.", "r²SCAN's large moments on Mn made several metals' volumes over 5% too large in our tests."], "values": {"anisotropy_constant_MJ_per_m3": 0.1, "anisotropy_energy_meV_per_magnetic_atom": 0.028, "easy_axis": "c", "direction_is_clear_of_the_k_point_error": true, "anisotropy_field_T": 0.38, "magnetic_hardness_parameter": 0.53, "bound_on_the_energy_product_kJ_per_m3": 91, "spin_magnetisation_T": 0.68, "orbital_moments_μB": {"spins along c": {"Ti": -0.01, "Mn": 0.009, "Si1": 0.0}, "spins along a": {"Ti": -0.011, "Mn": 0.01, "Si1": -0.002}}}, "structure": {"cell": {"a": 6.452, "c": 3.564}, "sites": [["Ti", "3f", 0.4139, 0, 0], ["Mn", "3g", 0.7502, 0, 0.5], ["Si", "1a", 0, 0, 0], ["Si", "2d", "1/3", "2/3", 0.5]], "relaxed_in": "r²SCAN", "starting_structure": "a calculated one from the Alexandria database"}, "ground_state": {"method": "r²SCAN", "program": "dft", "energy_above_hull_meV_per_atom": 0, "magnetic_order": "ferrimagnetic"}, "notes_on_the_results": {"notes": ["Spin–orbit coupling is added to the collinear state by second variation. In r²SCAN the spin moments within atomic spheres are Ti −0.52, Mn 3.09, Si1 −0.09 μB. The magnetic atoms are taken to be those of Mn.", "The easy axis is c. Spins at right angles to it, along a, cost 0.0276 meV per magnetic atom more, so K = 0.103 MJ/m³, to within about 0.015 from the k-points and how they are summed.", "In meV per magnetic atom, the energy along a less that along c is made of +0.042 from spin–orbit coupling in second variation with smearing, +0.002 from removing the smearing and −0.016 from the dipolar fields between the atoms (without a sample's shape). Half the change in each element's spin–orbit energy is Ti −0.003, Mn +0.041, Si +0.003. That splits what two elements cause together equally between them, and would add up to the first part if second order were exact.", "Orbital moments are means over a site's atoms, projected on orthogonalised (Löwdin) atomic orbitals, in second variation, and positive where parallel to the atom's spin.", "The dipolar part is summed over the spin density of the run without spin–orbit coupling. It leaves out each atom's field on itself, taking an atom to be all the points that lie nearest to it.", "In its projected form, r²SCAN sees the spin density only along the direction that is being tested, so a tilt of the spins away from that direction has no exchange field. Symmetry lets the spins cant when they lie along some of these directions. The projected form leaves out the energy of that canting, which can exceed the whole anisotropy, and reverse its sign.", "The finest k-mesh has 3,168 points. The directions' energies are summed on it by tetrahedra, which have no smearing but converge more slowly with the k-mesh. The density, the spin and orbital moments and the elements' shares have a Gaussian smearing of 0.1 eV. The PAW data and the cutoff, of 528 eV, are the defaults of the DFT code."]}, "run_times": {"this_property": ["r²SCAN single point (9 atoms, 396 k-points, spin-polarised): 23 s on 4 vCPUs (Intel Xeon).", "NumPy and SciPy, dipolar sum over the spin density: 5 s on 4 vCPUs (Intel Xeon).", "r²SCAN single point with force-theorem magnetic anisotropy, continued from the converged state (9 atoms, 396 k-points, 3,168-point k-mesh for the non-self-consistent bands, spin-polarised): 3.2 min on 4 vCPUs (Intel Xeon).", "Together these used 15 vCPU-minutes."]}}